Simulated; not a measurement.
{"material": "amorphous Al₂O₃ on In₂AsP", "family": "amorphous insulators on silicon, germanium and other cubic channels", "design": {"channel": "In2AsP", "host": "Al", "guest": null, "share": 0.4, "nitrogen": 0}, "what": "one periodic stack of amorphous Al₂O₃ and In₂AsP(001), with two interfaces", "formula": "Al70In48As20O117P20", "method": "A stack is periodic, with two abrupt interfaces on In₂AsP(001), and has no native oxide, interlayer, hydrogen or fixed charge. Both of the channel's faces end in In. The insulator has just enough extra anions to take the electrons of the faces' cut bonds. The channel is an unstrained, ordered cell of eight atoms, and not a random alloy. The insulator was melted and quenched between the faces by the learned potential PET-MAD, with every mass set to 25 u, under restraints that keep the channel whole, its back bonds free of anions, the anions apart and the film unpolarised. Then r²SCAN relaxed it for up to about eight steps at one k-point, with the channel's inner planes held, and lined up the two sides by the potentials at their atoms. The insulator's edges are medians over 6 cells of the glass alone, which PET-MAD quenched and r²SCAN relaxed. They are from PBE0 with 1/ε∞ of exact exchange, in one snapshot of PET-MAD's zero-point and 300 K vibrations. The channel's edges are HSE06's at r²SCAN's lattice, with the valence edge raised as spin–orbit coupling raises r²SCAN's. The code is our DFT code, but for the channel's lattice and spin–orbit shift and the glass's ε∞, which are VASP's.", "check_against_measurements": {"summary": "This method failed its check, against internal photoemission from one group on 12 channels and photoemission from seven groups on silicon. Between channels, a change in the insulator's conduction edge over the channel's valence edge was 0.68 eV off (root mean square), where 0.5 was allowed and predicting no change gives 0.70. A change of insulator was 0.69 eV off for electrons, against 0.64, and 0.87 for holes, against 0.92. Without silica, both were about twice as far off as predicting no change. Against internal photoemission, the conduction edges of insulators other than silica lay 0.5 eV too low on silicon, on average, and 0.5 eV too high on germanium. Barriers for holes were 0.7 eV too high on average, and Al₂O₃'s and HfO₂'s on silicon 0.9 to 2.3 eV too high. Nine of the alloy channels weren't compared, SiGe among them. The channel's gap, which the barrier for electrons subtracts, is unchecked, as are the density, the permittivity and the bonds.", "properties": {}}, "caveats": ["The potential feels no long-range field, and it sets where the ions near the interface end up, and so the interface's dipole. Melting eight pairs again in r²SCAN moved their mean barriers by up to 0.7 eV, and the standard errors leave that out.", "A stack has a gap if r²SCAN gives it over 0.3 eV at its one k-point. The others are averaged in, and the mean is unsound if they are the majority.", "By our own rule, a cell is partly crystallised if its cations' strongest Bragg peak is over half a perfect crystal's. Glassy ones have 0.15 to 0.4 of it, and some lie between.", "The hybrid's gaps of these glasses can miss those of real films by about 2 eV either way. Silica's is 9.9 eV against a measured 8.9 (Afanas'ev and Stesmans, 2000)."], "this_stack": {"electron_barrier_ev": 3.49, "hole_barrier_ev": 3.016, "r2scan_gap_at_one_k_point_ev": 1.487}, "mean_of_all_stacks": {"electron_barrier_ev": 3.245, "hole_barrier_ev": 3.261, "percent_with_a_gap": 100.0}, "partly_crystallised": false, "strongest_bragg_peak_of_the_cations": 0.201, "mean_atom_of_the_channel_faces": {"bonds_to_insulator_anions": 2.375, "bonds_to_insulator_cations": 0.812, "bonds_along_the_face": 0.0, "share_with_under_four_bonds": 0.0}, "largest_force_left_ev_angstrom": 0.089, "quench_ps": 13.8, "structure_from_learned_potential": {"lattice_angstrom": [[12.012, 0.0, 0.0], [0.0, 12.012, 0.0], [0.0, 0.0, 32.032]], "sites_fractional": [["In", 0.0405, 0.0459, 0.461], ["In", 0.2613, 0.266, 0.461], ["In", 0.979, 0.4686, 0.4475], ["In", 0.2914, 0.8119, 0.4677], ["In", 0.5472, 0.0295, 0.4598], ["In", 0.7207, 0.3072, 0.4887], ["In", 0.5041, 0.5468, 0.478], ["In", 0.7538, 0.755, 0.4729], ["P", 0.1263, 0.3634, 0.4114], ["As", 0.3939, 0.1397, 0.4187], ["P", 0.1377, 0.8904, 0.4208], ["As", 0.3716, 0.6415, 0.4238], ["P", 0.6152, 0.4003, 0.4288], ["As", 0.8681, 0.1517, 0.4308], ["P", 0.649, 0.8799, 0.4194], ["As", 0.8748, 0.6384, 0.4173], ["In", 0.9937, 0.2389, 0.372], ["In", 0.2585, 0.0122, 0.3735], ["In", 0.014, 0.7588, 0.3743], ["In", 0.2506, 0.5064, 0.3744], ["In", 0.5174, 0.2662, 0.3744], ["In", 0.7635, 0.0141, 0.376], ["In", 0.513, 0.7574, 0.3758], ["In", 0.7451, 0.5052, 0.3754], ["P", 0.125, 0.125, 0.3281], ["As", 0.375, 0.375, 0.3281], ["P", 0.125, 0.625, 0.3281], ["As", 0.375, 0.875, 0.3281], ["P", 0.625, 0.125, 0.3281], ["As", 0.875, 0.375, 0.3281], ["P", 0.625, 0.625, 0.3281], ["As", 0.875, 0.875, 0.3281], ["In", 0.004, 0.0, 0.2812], ["In", 0.246, 0.25, 0.2812], ["In", 0.004, 0.5, 0.2812], ["In", 0.246, 0.75, 0.2812], ["In", 0.504, 0.0, 0.2812], ["In", 0.746, 0.25, 0.2812], ["In", 0.504, 0.5, 0.2812], ["In", 0.746, 0.75, 0.2812], ["P", 0.125, 0.375, 0.2344], ["As", 0.375, 0.125, 0.2344], ["P", 0.125, 0.875, 0.2344], ["As", 0.375, 0.625, 0.2344], ["P", 0.625, 0.375, 0.2344], ["As", 0.875, 0.125, 0.2344], ["P", 0.625, 0.875, 0.2344], ["As", 0.875, 0.625, 0.2344], ["In", 0.004, 0.25, 0.1875], ["In", 0.246, 0.0, 0.1875], ["In", 0.004, 0.75, 0.1875], ["In", 0.246, 0.5, 0.1875], ["In", 0.504, 0.25, 0.1875], ["In", 0.746, 0.0, 0.1875], ["In", 0.504, 0.75, 0.1875], ["In", 0.746, 0.5, 0.1875], ["P", 0.125, 0.125, 0.1406], ["As", 0.375, 0.375, 0.1406], ["P", 0.125, 0.625, 0.1406], ["As", 0.375, 0.875, 0.1406], ["P", 0.625, 0.125, 0.1406], ["As", 0.875, 0.375, 0.1406], ["P", 0.625, 0.625, 0.1406], ["As", 0.875, 0.875, 0.1406], ["In", 0.0053, 0.0057, 0.0932], ["In", 0.2424, 0.2512, 0.0907], ["In", 0.009, 0.4974, 0.0934], ["In", 0.2492, 0.7446, 0.0958], ["In", 0.5018, 0.0032, 0.0931], ["In", 0.7468, 0.2506, 0.0927], ["In", 0.5082, 0.4959, 0.0944], ["In", 0.7449, 0.7495, 0.096], ["P", 0.1348, 0.3865, 0.0404], ["As", 0.3751, 0.1254, 0.041], ["P", 0.132, 0.8729, 0.0514], ["As", 0.3739, 0.6162, 0.0494], ["P", 0.6247, 0.3754, 0.0459], ["As", 0.8867, 0.1398, 0.0445], ["P", 0.6289, 0.8763, 0.0482], ["As", 0.8672, 0.6187, 0.0515], ["In", 0.9815, 0.2973, 0.9957], ["In", 0.2647, 0.9683, 0.0007], ["In", 0.9888, 0.7618, 0.0121], ["In", 0.2705, 0.5055, 0.9889], ["In", 0.5239, 0.2415, 0.9955], ["In", 0.7625, 0.9951, 0.0053], ["In", 0.5012, 0.7471, 0.0072], ["In", 0.7419, 0.5066, 0.9972], ["Al", 0.8573, 0.3411, 0.6609], ["O", 0.9712, 0.8279, 0.8212], ["O", 0.8135, 0.4481, 0.8748], ["O", 0.7274, 0.339, 0.6996], ["Al", 0.6664, 0.9161, 0.5724], ["Al", 0.9544, 0.4874, 0.8524], ["Al", 0.4651, 0.4897, 0.6622], ["O", 0.4169, 0.7362, 0.6763], ["O", 0.2176, 0.3145, 0.6315], ["O", 0.6294, 0.5359, 0.8172], ["O", 0.1661, 0.7192, 0.8924], ["O", 0.5289, 0.0025, 0.5546], ["Al", 0.6582, 0.0139, 0.8514], ["O", 0.2843, 0.413, 0.4915], ["O", 0.7796, 0.0014, 0.9384], ["Al", 0.618, 0.1432, 0.5528], ["O", 0.8654, 0.9168, 0.7372], ["Al", 0.6072, 0.6651, 0.5534], ["Al", 0.8249, 0.7694, 0.5605], ["Al", 0.488, 0.4936, 0.8325], ["Al", 0.0729, 0.2577, 0.8227], ["O", 0.7963, 0.486, 0.6527], ["O", 0.9173, 0.8158, 0.8995], ["Al", 0.3285, 0.944, 0.7584], ["O", 0.9577, 0.8119, 0.5805], ["Al", 0.9184, 0.8143, 0.7679], ["Al", 0.0761, 0.4236, 0.7393], ["O", 0.3918, 0.6048, 0.8335], ["O", 0.7475, 0.8614, 0.5281], ["O", 0.7811, 0.6423, 0.9516], ["O", 0.7379, 0.6473, 0.582], ["Al", 0.8053, 0.0936, 0.6263], ["Al", 0.2553, 0.3033, 0.58], ["Al", 0.2678, 0.9208, 0.6129], ["O", 0.9572, 0.5327, 0.7992], ["O", 0.558, 0.8021, 0.5656], ["O", 0.9382, 0.2268, 0.6891], ["Al", 0.1457, 0.0113, 0.9008], ["O", 0.501, 0.1887, 0.5848], ["Al", 0.6488, 0.68, 0.9368], ["O", 0.3201, 0.2097, 0.6944], ["O", 0.3532, 0.0369, 0.6289], ["Al", 0.4027, 0.082, 0.5803], ["Al", 0.0514, 0.4456, 0.6007], ["O", 0.0362, 0.2971, 0.772], ["O", 0.3203, 0.962, 0.5561], ["O", 0.8566, 0.4305, 0.4956], ["O", 0.7498, 0.0808, 0.6787], ["Al", 0.9055, 0.9312, 0.9323], ["O", 0.6428, 0.0013, 0.7478], ["O", 0.4761, 0.1878, 0.7686], ["O", 0.3423, 0.8065, 0.8296], ["Al", 0.256, 0.7208, 0.5538], ["O", 0.6818, 0.1443, 0.8205], ["O", 0.1394, 0.3438, 0.7013], ["O", 0.4488, 0.2103, 0.9361], ["Al", 0.3024, 0.6906, 0.6504], ["O", 0.9186, 0.6847, 0.6469], ["O", 0.5801, 0.7485, 0.8082], ["Al", 0.8391, 0.5858, 0.6167], ["O", 0.4826, 0.422, 0.8812], ["O", 0.9273, 0.0167, 0.6239], ["Al", 0.0699, 0.2571, 0.664], ["Al", 0.5063, 0.6901, 0.713], ["O", 0.207, 0.9328, 0.6652], ["O", 0.3712, 0.7531, 0.5237], ["O", 0.2591, 0.575, 0.552], ["O", 0.8122, 0.2195, 0.9127], ["O", 0.6564, 0.1395, 0.981], ["O", 0.1611, 0.6848, 0.8163], ["O", 0.0575, 0.9968, 0.5229], ["Al", 0.5807, 0.0933, 0.7846], ["Al", 0.2547, 0.1933, 0.8633], ["O", 0.9967, 0.6767, 0.9576], ["Al", 0.9165, 0.5436, 0.5255], ["Al", 0.3819, 0.259, 0.8036], ["O", 0.2834, 0.0763, 0.8948], ["O", 0.6406, 0.1375, 0.4974], ["O", 0.2111, 0.6643, 0.9678], ["Al", 0.435, 0.7261, 0.7976], ["O", 0.1504, 0.7869, 0.5278], ["Al", 0.2891, 0.6905, 0.8572], ["O", 0.8366, 0.1446, 0.7586], ["Al", 0.0655, 0.9974, 0.6432], ["O", 0.5735, 0.5973, 0.975], ["O", 0.602, 0.0881, 0.8946], ["O", 0.505, 0.5558, 0.5504], ["O", 0.2756, 0.1656, 0.5633], ["O", 0.0135, 0.8751, 0.6694], ["O", 0.5395, 0.4041, 0.6298], ["O", 0.2798, 0.7737, 0.6045], ["O", 0.0532, 0.5628, 0.7199], ["Al", 0.6804, 0.2165, 0.6744], ["O", 0.4159, 0.4044, 0.7938], ["O", 0.5552, 0.9743, 0.8155], ["Al", 0.8375, 0.8035, 0.8464], ["Al", 0.193, 0.0589, 0.5386], ["Al", 0.6816, 0.6666, 0.7773], ["O", 0.41, 0.43, 0.9547], ["O", 0.3293, 0.0277, 0.8044], ["Al", 0.8534, 0.4708, 0.7662], ["Al", 0.3963, 0.3317, 0.911], ["O", 0.1814, 0.1308, 0.4888], ["O", 0.198, 0.5011, 0.7662], ["Al", 0.7891, 0.3649, 0.922], ["O", 0.7678, 0.8509, 0.6087], ["Al", 0.273, 0.0695, 0.6759], ["O", 0.3665, 0.7342, 0.9055], ["O", 0.9923, 0.5839, 0.8903], ["Al", 0.1823, 0.4781, 0.5207], ["Al", 0.7103, 0.5562, 0.8624], ["O", 0.1763, 0.7116, 0.6787], ["Al", 0.3208, 0.9441, 0.8477], ["O", 0.9067, 0.8949, 0.9859], ["Al", 0.4477, 0.8792, 0.536], ["O", 0.7661, 0.9266, 0.8527], ["Al", 0.7013, 0.4868, 0.6965], ["O", 0.3731, 0.0265, 0.7158], ["Al", 0.9102, 0.2666, 0.7414], ["O", 0.9862, 0.342, 0.6298], ["Al", 0.0971, 0.7957, 0.845], ["Al", 0.7074, 0.1238, 0.9304], ["O", 0.425, 0.6218, 0.7547], ["O", 0.0552, 0.5324, 0.5036], ["O", 0.4358, 0.9526, 0.8878], ["Al", 0.099, 0.6296, 0.7686], ["Al", 0.8085, 0.2075, 0.8083], ["O", 0.186, 0.9165, 0.9439], ["O", 0.6316, 0.6528, 0.4985], ["O", 0.056, 0.3801, 0.8581], ["Al", 0.2725, 0.3397, 0.6808], ["Al", 0.7826, 0.0279, 0.7289], ["O", 0.2345, 0.2539, 0.8129], ["Al", 0.1035, 0.6151, 0.9291], ["Al", 0.9044, 0.8421, 0.6334], ["Al", 0.344, 0.4966, 0.7561], ["O", 0.4119, 0.2086, 0.8558], ["Al", 0.5384, 0.4886, 0.932], ["O", 0.6407, 0.3027, 0.5485], ["Al", 0.2537, 0.7801, 0.9391], ["Al", 0.3811, 0.5217, 0.5762], ["O", 0.8709, 0.681, 0.518], ["O", 0.3686, 0.5637, 0.6288], ["O", 0.9292, 0.5166, 0.5793], ["O", 0.4291, 0.9195, 0.4827], ["Al", 0.8928, 0.6754, 0.9169], ["O", 0.5705, 0.5586, 0.6906], ["O", 0.773, 0.241, 0.6303], ["O", 0.1509, 0.477, 0.9378], ["O", 0.9226, 0.4101, 0.7231], ["O", 0.0002, 0.0359, 0.9144], ["O", 0.7131, 0.0605, 0.5837], ["O", 0.3823, 0.376, 0.5715], ["O", 0.2003, 0.8925, 0.7468], ["O", 0.7939, 0.6733, 0.8701], ["O", 0.3648, 0.4419, 0.7018], ["Al", 0.5263, 0.3327, 0.5836], ["O", 0.1097, 0.5463, 0.631], ["Al", 0.1218, 0.3605, 0.9079], ["O", 0.1296, 0.1219, 0.6616], ["O", 0.0359, 0.7532, 0.7446], ["O", 0.546, 0.192, 0.6831], ["Al", 0.0536, 0.6276, 0.6701], ["Al", 0.4428, 0.155, 0.7149], ["O", 0.1347, 0.9663, 0.592], ["Al", 0.4501, 0.1035, 0.8961], ["O", 0.8647, 0.4028, 0.9676], ["O", 0.8018, 0.7433, 0.7922], ["O", 0.6264, 0.7523, 0.7343], ["O", 0.3781, 0.8482, 0.971], ["Al", 0.4576, 0.8411, 0.9209], ["Al", 0.1286, 0.8367, 0.7054], ["O", 0.1714, 0.9181, 0.859], ["O", 0.8156, 0.3413, 0.7871], ["O", 0.1396, 0.3837, 0.5607], ["Al", 0.5827, 0.8702, 0.7713], ["Al", 0.0622, 0.8781, 0.5537], ["O", 0.2564, 0.3109, 0.8986], ["O", 0.9254, 0.1997, 0.8408], ["O", 0.1086, 0.1614, 0.8664], ["O", 0.0302, 0.2657, 0.9327], ["O", 0.5858, 0.8076, 0.9414], ["O", 0.6555, 0.4002, 0.9414], ["O", 0.7452, 0.552, 0.7448], ["Al", 0.9634, 0.173, 0.8943], ["O", 0.6023, 0.5902, 0.8974], ["O", 0.4394, 0.8424, 0.7592]]}, "structure_after_r2scan": {"lattice_angstrom": [[12.012, 0.0, 0.0], [0.0, 12.012, 0.0], [0.0, 0.0, 32.032]], "sites_fractional": [["In", 0.0319, 0.036, 0.4622], ["In", 0.2509, 0.2555, 0.4621], ["In", 0.9676, 0.4575, 0.4491], ["In", 0.2858, 0.8023, 0.4671], ["In", 0.5399, 0.0187, 0.4618], ["In", 0.7052, 0.2976, 0.4921], ["In", 0.4925, 0.5359, 0.4789], ["In", 0.743, 0.7427, 0.4748], ["P", 0.1197, 0.3587, 0.4121], ["As", 0.3894, 0.1335, 0.4205], ["P", 0.1324, 0.8845, 0.4211], ["As", 0.3676, 0.6345, 0.4234], ["P", 0.6093, 0.3931, 0.4299], ["As", 0.864, 0.1453, 0.4307], ["P", 0.6455, 0.8738, 0.4204], ["As", 0.87, 0.6326, 0.419], ["In", 0.9896, 0.2342, 0.3721], ["In", 0.2541, 0.008, 0.3745], ["In", 0.0089, 0.7531, 0.375], ["In", 0.2457, 0.5017, 0.3751], ["In", 0.5122, 0.2611, 0.3755], ["In", 0.7591, 0.0094, 0.3764], ["In", 0.5092, 0.7532, 0.3764], ["In", 0.7403, 0.5011, 0.3764], ["P", 0.125, 0.125, 0.3281], ["As", 0.375, 0.375, 0.3281], ["P", 0.125, 0.625, 0.3281], ["As", 0.375, 0.875, 0.3281], ["P", 0.625, 0.125, 0.3281], ["As", 0.875, 0.375, 0.3281], ["P", 0.625, 0.625, 0.3281], ["As", 0.875, 0.875, 0.3281], ["In", 0.004, 0.0, 0.2812], ["In", 0.246, 0.25, 0.2812], ["In", 0.004, 0.5, 0.2812], ["In", 0.246, 0.75, 0.2812], ["In", 0.504, 0.0, 0.2812], ["In", 0.746, 0.25, 0.2812], ["In", 0.504, 0.5, 0.2812], ["In", 0.746, 0.75, 0.2812], ["P", 0.125, 0.375, 0.2344], ["As", 0.375, 0.125, 0.2344], ["P", 0.125, 0.875, 0.2344], ["As", 0.375, 0.625, 0.2344], ["P", 0.625, 0.375, 0.2344], ["As", 0.875, 0.125, 0.2344], ["P", 0.625, 0.875, 0.2344], ["As", 0.875, 0.625, 0.2344], ["In", 0.004, 0.25, 0.1875], ["In", 0.246, 0.0, 0.1875], ["In", 0.004, 0.75, 0.1875], ["In", 0.246, 0.5, 0.1875], ["In", 0.504, 0.25, 0.1875], ["In", 0.746, 0.0, 0.1875], ["In", 0.504, 0.75, 0.1875], ["In", 0.746, 0.5, 0.1875], ["P", 0.125, 0.125, 0.1406], ["As", 0.375, 0.375, 0.1406], ["P", 0.125, 0.625, 0.1406], ["As", 0.375, 0.875, 0.1406], ["P", 0.625, 0.125, 0.1406], ["As", 0.875, 0.375, 0.1406], ["P", 0.625, 0.625, 0.1406], ["As", 0.875, 0.875, 0.1406], ["In", 0.0047, 0.0044, 0.0934], ["In", 0.2431, 0.2482, 0.0903], ["In", 0.0089, 0.4964, 0.0936], ["In", 0.2493, 0.7438, 0.0955], ["In", 0.4989, 0.004, 0.0925], ["In", 0.7465, 0.2487, 0.0928], ["In", 0.5068, 0.4966, 0.0943], ["In", 0.7444, 0.7489, 0.096], ["P", 0.1254, 0.3777, 0.0405], ["As", 0.3705, 0.1216, 0.0392], ["P", 0.1269, 0.8686, 0.0513], ["As", 0.365, 0.6077, 0.0492], ["P", 0.6193, 0.3693, 0.0469], ["As", 0.8807, 0.1316, 0.0445], ["P", 0.6199, 0.8686, 0.0486], ["As", 0.864, 0.6139, 0.0524], ["In", 0.9677, 0.2894, 0.9957], ["In", 0.2573, 0.9616, 0.9996], ["In", 0.986, 0.754, 0.0117], ["In", 0.2573, 0.4932, 0.9897], ["In", 0.5201, 0.24, 0.9934], ["In", 0.7537, 0.9857, 0.0065], ["In", 0.4921, 0.7373, 0.0073], ["In", 0.7346, 0.5002, 0.0002], ["Al", 0.8408, 0.3241, 0.6635], ["O", 0.953, 0.81, 0.8228], ["O", 0.796, 0.4303, 0.8763], ["O", 0.7084, 0.3212, 0.7018], ["Al", 0.6522, 0.9008, 0.5748], ["Al", 0.9373, 0.4696, 0.8536], ["Al", 0.4459, 0.4734, 0.6642], ["O", 0.3984, 0.7175, 0.6777], ["O", 0.2028, 0.2968, 0.6328], ["O", 0.6106, 0.5177, 0.8183], ["O", 0.1485, 0.7039, 0.8941], ["O", 0.5147, 0.9889, 0.5559], ["Al", 0.6399, 0.9952, 0.8528], ["O", 0.2713, 0.402, 0.4929], ["O", 0.7625, 0.9841, 0.9394], ["Al", 0.6043, 0.1286, 0.5554], ["O", 0.8467, 0.8995, 0.7399], ["Al", 0.5926, 0.6514, 0.555], ["Al", 0.8101, 0.7535, 0.563], ["Al", 0.4694, 0.4756, 0.8335], ["Al", 0.0559, 0.2392, 0.8238], ["O", 0.7785, 0.4683, 0.6546], ["O", 0.8993, 0.7988, 0.9009], ["Al", 0.3098, 0.9258, 0.7599], ["O", 0.9421, 0.7981, 0.5823], ["Al", 0.9005, 0.7958, 0.7695], ["Al", 0.0594, 0.4044, 0.7403], ["O", 0.3737, 0.5871, 0.8353], ["O", 0.733, 0.8465, 0.5305], ["O", 0.7661, 0.6283, 0.9532], ["O", 0.7222, 0.6308, 0.5835], ["Al", 0.7907, 0.0768, 0.6288], ["Al", 0.2409, 0.288, 0.5817], ["Al", 0.2512, 0.9033, 0.6145], ["O", 0.9408, 0.5155, 0.8002], ["O", 0.543, 0.7882, 0.5672], ["O", 0.921, 0.207, 0.691], ["Al", 0.1274, 0.9966, 0.901], ["O", 0.4863, 0.173, 0.5869], ["Al", 0.6332, 0.6603, 0.9377], ["O", 0.3037, 0.191, 0.6959], ["O", 0.3373, 0.0187, 0.6302], ["Al", 0.3876, 0.0667, 0.582], ["Al", 0.0348, 0.4269, 0.6025], ["O", 0.0193, 0.2789, 0.7732], ["O", 0.3057, 0.9483, 0.5563], ["O", 0.8431, 0.4174, 0.4965], ["O", 0.7328, 0.0626, 0.6805], ["Al", 0.8891, 0.9153, 0.933], ["O", 0.6236, 0.9836, 0.7489], ["O", 0.459, 0.17, 0.7699], ["O", 0.3234, 0.7884, 0.8314], ["Al", 0.2397, 0.7071, 0.554], ["O", 0.6644, 0.126, 0.8222], ["O", 0.1223, 0.3235, 0.7027], ["O", 0.4325, 0.1926, 0.9369], ["Al", 0.2842, 0.6732, 0.6514], ["O", 0.9024, 0.6668, 0.6481], ["O", 0.5616, 0.7303, 0.8092], ["Al", 0.8221, 0.5675, 0.6185], ["O", 0.4633, 0.4054, 0.8823], ["O", 0.9116, 0.9988, 0.6261], ["Al", 0.0518, 0.2371, 0.6658], ["Al", 0.4868, 0.6731, 0.7149], ["O", 0.1906, 0.9142, 0.6666], ["O", 0.3554, 0.7415, 0.5242], ["O", 0.2453, 0.5612, 0.5532], ["O", 0.7973, 0.2024, 0.9137], ["O", 0.6465, 0.1281, 0.9821], ["O", 0.1418, 0.6649, 0.8183], ["O", 0.0477, 0.9834, 0.5237], ["Al", 0.5634, 0.0756, 0.7861], ["Al", 0.2388, 0.1756, 0.8641], ["O", 0.9805, 0.6605, 0.9588], ["Al", 0.9028, 0.5289, 0.5276], ["Al", 0.3646, 0.2418, 0.8045], ["O", 0.2672, 0.0582, 0.8954], ["O", 0.6317, 0.1269, 0.4999], ["O", 0.1933, 0.6512, 0.9699], ["Al", 0.416, 0.7084, 0.7993], ["O", 0.1321, 0.7711, 0.5291], ["Al", 0.2705, 0.6722, 0.8589], ["O", 0.8172, 0.1275, 0.7603], ["Al", 0.0501, 0.978, 0.6452], ["O", 0.5617, 0.5768, 0.9762], ["O", 0.5853, 0.0702, 0.896], ["O", 0.4899, 0.5432, 0.5512], ["O", 0.2617, 0.1508, 0.5646], ["O", 0.9962, 0.8571, 0.6719], ["O", 0.5217, 0.3872, 0.6325], ["O", 0.265, 0.7573, 0.6054], ["O", 0.0341, 0.5434, 0.7213], ["Al", 0.6633, 0.1987, 0.6762], ["O", 0.3973, 0.3874, 0.7948], ["O", 0.5374, 0.9564, 0.8167], ["Al", 0.8195, 0.7847, 0.8478], ["Al", 0.1832, 0.0435, 0.5389], ["Al", 0.6635, 0.6492, 0.7781], ["O", 0.3948, 0.4119, 0.9563], ["O", 0.3117, 0.009, 0.8056], ["Al", 0.836, 0.453, 0.767], ["Al", 0.3798, 0.3137, 0.9119], ["O", 0.174, 0.1171, 0.4892], ["O", 0.1788, 0.4818, 0.7677], ["Al", 0.769, 0.3466, 0.9235], ["O", 0.7515, 0.8333, 0.611], ["Al", 0.2563, 0.0506, 0.6775], ["O", 0.3484, 0.7169, 0.9074], ["O", 0.9753, 0.566, 0.8917], ["Al", 0.1684, 0.4641, 0.5228], ["Al", 0.6936, 0.5375, 0.8629], ["O", 0.1586, 0.6934, 0.6802], ["Al", 0.3026, 0.9269, 0.849], ["O", 0.8972, 0.8845, 0.9869], ["Al", 0.4346, 0.8652, 0.5372], ["O", 0.7466, 0.9066, 0.8538], ["Al", 0.6816, 0.4685, 0.6979], ["O", 0.3561, 0.0074, 0.7173], ["Al", 0.8935, 0.2473, 0.7431], ["O", 0.9696, 0.3232, 0.6316], ["Al", 0.0797, 0.7783, 0.846], ["Al", 0.6918, 0.1073, 0.9312], ["O", 0.4052, 0.604, 0.7565], ["O", 0.0411, 0.5173, 0.5056], ["O", 0.4195, 0.935, 0.8887], ["Al", 0.0767, 0.6081, 0.7711], ["Al", 0.7906, 0.1907, 0.8101], ["O", 0.1701, 0.9031, 0.9448], ["O", 0.6176, 0.6429, 0.4999], ["O", 0.0397, 0.363, 0.8589], ["Al", 0.2551, 0.3204, 0.6823], ["Al", 0.7642, 0.0102, 0.7307], ["O", 0.2173, 0.2361, 0.8138], ["Al", 0.0872, 0.5995, 0.9302], ["Al", 0.8883, 0.825, 0.6354], ["Al", 0.3243, 0.4789, 0.7575], ["O", 0.3954, 0.1912, 0.8566], ["Al", 0.5233, 0.4687, 0.9335], ["O", 0.6249, 0.2899, 0.5512], ["Al", 0.2361, 0.7661, 0.9406], ["Al", 0.3667, 0.507, 0.5773], ["O", 0.8565, 0.6659, 0.5203], ["O", 0.3511, 0.5463, 0.6301], ["O", 0.9123, 0.4981, 0.5811], ["O", 0.424, 0.9052, 0.4835], ["Al", 0.8769, 0.6586, 0.9181], ["O", 0.5511, 0.5408, 0.6931], ["O", 0.7569, 0.2239, 0.6326], ["O", 0.1383, 0.4629, 0.9378], ["O", 0.9045, 0.3903, 0.724], ["O", 0.9824, 0.0204, 0.9151], ["O", 0.6989, 0.0445, 0.586], ["O", 0.3679, 0.3609, 0.5727], ["O", 0.1807, 0.8769, 0.7484], ["O", 0.777, 0.6546, 0.8716], ["O", 0.3456, 0.424, 0.7035], ["Al", 0.5102, 0.317, 0.5862], ["O", 0.092, 0.5274, 0.6328], ["Al", 0.1068, 0.3457, 0.9084], ["O", 0.1133, 0.1034, 0.6632], ["O", 0.0178, 0.7337, 0.7467], ["O", 0.5294, 0.1716, 0.6845], ["Al", 0.036, 0.6089, 0.6717], ["Al", 0.4261, 0.1356, 0.7163], ["O", 0.1192, 0.9484, 0.5937], ["Al", 0.4334, 0.0865, 0.8971], ["O", 0.8457, 0.3901, 0.9682], ["O", 0.7846, 0.7236, 0.7938], ["O", 0.6081, 0.7351, 0.7355], ["O", 0.3632, 0.8356, 0.9718], ["Al", 0.4405, 0.8237, 0.9218], ["Al", 0.1106, 0.8171, 0.7076], ["O", 0.1524, 0.9015, 0.8599], ["O", 0.7995, 0.3244, 0.789], ["O", 0.125, 0.3682, 0.5621], ["Al", 0.5638, 0.8525, 0.7725], ["Al", 0.0469, 0.8638, 0.555], ["O", 0.2397, 0.2921, 0.8998], ["O", 0.9093, 0.1816, 0.8418], ["O", 0.0927, 0.1432, 0.8678], ["O", 0.0141, 0.2522, 0.9334], ["O", 0.5676, 0.7869, 0.9429], ["O", 0.6321, 0.3699, 0.9419], ["O", 0.7275, 0.5341, 0.746], ["Al", 0.9463, 0.1576, 0.8955], ["O", 0.5883, 0.5687, 0.899], ["O", 0.4204, 0.824, 0.7607]]}, "definitions": "The barrier for holes is the channel's valence edge less the insulator's, and that for electrons is the insulator's conduction edge less the channel's. By our own rule, the glass's valence edge passes over one filled level for every 20 anions, which in oxides usually puts it 0.2 to 0.7 eV under the highest, and with nitrogen can put it further. Its conduction edge passes over up to as many empty levels that are spread over fewer than ten atoms.", "run_times": ["r²SCAN and HSE06 on the channel's crystal in our DFT code (8 atoms): 118 s on 16 vCPUs (AMD EPYC).", "melt, quench and vibrations of the glass with PET-MAD, 6 runs (125 atoms): 1,840 to 2,189 s each on 4 vCPUs (Intel Xeon).", "r²SCAN relaxation of the glass in our DFT code, 6 runs (125 atoms): 111 to 282 s each on 16 vCPUs (AMD EPYC, Intel Xeon).", "levels of the glass in our DFT code, once with HSE06 and twice with dielectric-dependent PBE0, 6 runs (125 atoms): 141 to 354 s each on 16 vCPUs (AMD EPYC, Intel Xeon).", "melt and quench of the insulator on the channel with PET-MAD, 10 runs (275 atoms): 788 to 2,687 s each on 16 vCPUs (AMD EPYC, Intel Xeon).", "r²SCAN relaxation of the stack in our DFT code, 10 runs (275 atoms): 160 to 617 s each on 16 vCPUs (AMD EPYC, Intel Xeon)."]}